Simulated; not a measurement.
{"formula": "ZnO", "space_group": "F-43m", "property": "point defect", "of": {"defect": "In on Zn's site"}, "method": {"name": "r²SCAN supercell at one k-point, searched from several starting structures in PBEsol, relaxed in VASP, given its energies by single points in our DFT code, corrected for its size, and set against HSE06's band edges", "program": "VASP 6.6.1 for the supercells' structures, with our DFT code for their energies, our DFT code for the band edges and the permittivity, and pydefect 0.10.1 for the correction", "known_error": "Twenty donors' levels were 0.15 eV from measured ones on average, but the seven deeper than 0.1 eV were 0.4 off and the worst 1.4; formation energies were 0.5 eV off for Schottky and Frenkel pairs, nearly all in halides, and a like calculation of neutral oxygen vacancies was 0.8 eV off. All those tests but the oxygen vacancies' had VASP's energies for the supercells, and not our DFT code's. The cells weren't relaxed again in our DFT code, which would usually change the energies only slightly."}, "notes": ["Charges from +1 to −1 were calculated, in a supercell of 54 atoms whose images lie 9.7 Å apart. There, at one mean-value k-point, away from Γ, VASP relaxed seven defect structures with PBEsol, and then, with r²SCAN, the best at each charge that the defect held. A relaxation stops, often at its first step in the second functional, once it is predicted to gain under 4 meV more in the first or 8 meV in the second, and that gain is counted. One that runs out of steps may have up to 50 meV left. The size correction (after Kumagai and Oba) uses a static permittivity of 9.3.", "The remaining notes are on the crystal's structure and ground state.", "A real form can lie above another if it is made at high pressure or temperature. DFT can also misrank two forms, as r²SCAN puts rutile above anatase, and hcp Co above bcc.", "The gap of an oxide of Zn, Cd, In or tetravalent Sn in r²SCAN is often half the real one."], "caution": "Some of these results are doubtful; see the notes after them.", "values": {"host_band_gap_eV": 2.4, "stable_charges": [1, 0], "further_charges_may_be_stable": true, "transition_levels": [{"charges": "+1/0", "above_valence_band_eV": 2.37, "below_conduction_band_eV": 0.03, "kind": "shallow donor"}], "formation_energy_with_fermi_level_at_valence_band_top_eV": {"+1": -1.86, "0": 0.51}, "formation_energy_with_fermi_level_in_mid_gap_eV": -0.66, "growth_for_these_energies": {"favours_the_defect": "most", "chemical_potentials_from_elements_at_0_K_eV": {"In": -0.03, "Zn": -0.19}, "in_equilibrium_with": ["solid InO from Alexandria"]}}, "measured": ["Measured on ZnO (P63mc): defect level below the conduction band 63.2 meV (for In, donor, In on Zn site, photoluminescence).", "Measured on ZnO (P63mc): defect level below the conduction band 0.063 eV (for In, donor, dilute limit).", "Measured on ZnO (P63mc): defect level below the conduction band 63 meV (for In, donor, dilute limit).", "Measured on ZnO (P63mc): defect level below the conduction band 63.2 meV, or 0.0632 eV (for In, donor, Zn site).", "Measured on ZnO (P63mc): defect level below the conduction band 63 meV, or 0.063 eV (for In, donor, Zn site)."], "structure": {"cell": {"a": 4.553}, "sites": [["Zn", "4a", 0, 0, 0], ["O", "4c", 0.25, 0.25, 0.25]], "relaxed_in": "r²SCAN", "starting_structure": "a calculated one from the Materials Project"}, "ground_state": {"method": "r²SCAN", "program": "our DFT code", "energy_above_hull_meV_per_atom": 9, "magnetic_order": "none"}, "notes_on_the_results": {"notes": ["Aligned by the mean electrostatic potential, HSE06's valence-band top lies 0.91 eV below r²SCAN's, and its conduction-band bottom 0.37 eV above r²SCAN's, whose gap is 1.13 eV with the supercell's settings. Unless it is said below, a deep level stays put while those edges move, so its depth changes by that edge's shift.", "The formation energies and levels are from single points in our DFT code with r²SCAN, at the same k-point, on the structures that VASP relaxed: the perfect cell's and the defect's at a charge of +1. The elements' energies are our DFT code's too, as the chemical potentials are. The structures, the spins, the orbitals that decide which states count and the band masses are VASP's. So are r²SCAN's own gap and band edges above. Any other structure's energy is VASP's, plus the two codes' difference at the nearest of those charges.", "The level (+1/0) is shallow: no deeper state of its electron was found by a search that began in PBEsol, and a hydrogen-like model with a calculated band mass of 0.19 free-electron masses binds it by roughly 0.031 eV.", "At a charge of +1, it has 4 O at 2.06 Å, where Zn had 4 O at 1.97 Å.", "At a charge of −1 the extra electrons spread widely from each of the search's usual starting structures that settled in PBEsol, whose conduction band lies too low. So three distorted starting structures were relaxed again at a k-point where that band lies 0.97 eV higher. None gave a settled structure with those electrons localised in the gap. A DX centre isn't ruled out.", "These further numbers aren't settled. A state at a charge of 0 isn't counted, since some of the charge is in a band. If it is counted, then by r²SCAN's own states, at +1, 0 and −1, (+1/0) lies 0.78 eV inside the conduction band. A carrier in a wide orbital is counted from its band edge there, and moves with it from r²SCAN to HSE06. The energy of so spread an electron depends on the cell. At its one k-point, the perfect crystal's lowest empty level lies 1.22 eV above the conduction-band bottom.", "O₂ is taken as no richer than at 1000 K and 1 bar, and all else is at 0 K. With the Fermi level less than 1.86 eV above the valence-band top its energy is below zero, so it would form until it had pushed the Fermi level back.", "Only the nearest neighbours are listed, so longer bonds may be left out. HSE06 often makes so wide a gap too narrow, by a few tenths of an eV or, in the widest, by over 2 eV, so levels may lie further from one edge or both than is given, and one just inside the true gap may be missed. The edges' error also passes into the formation energies of charged states, and of those with a shallow or localised carrier.", "The remaining notes are on the crystal's structure and ground state.", "The crystal lies 9 meV per atom above another structure of this formula, a measured one (COD 2300450) in space group P6_3mc."]}, "run_times": {"this_property": ["Our DFT code, r²SCAN single point, 3 runs: from 4 s (2 atoms, 7×7×7 k-mesh) to 25 s (54 atoms, 1 k-point, charged cell) on 4 vCPUs, summing to 51 s.", "Our DFT code, HSE06 single point (2 atoms, 9×9×9 k-mesh): 6 s on 16 vCPUs (AMD EPYC).", "Our DFT code, r²SCAN single point with band energies (2 atoms, 9×9×9 k-mesh, bands at 4 k-points): 6 s on 4 vCPUs (Intel Xeon).", "Our DFT code, r²SCAN DFPT Γ-point phonons, permittivity and Born charges with their ground state (2 atoms, 10×10×10 k-mesh, further k-points of its own for the field's response): 13 s on 4 vCPUs (AMD EPYC).", "pydefect, finite-size charge corrections, 7 runs: 2 to 3 s each on 4 vCPUs (AMD EPYC), summing to 15 s.", "Its runs, timed or not, include those on the perfect crystal, and any on an element, but not those behind its hull of competing phases."]}}